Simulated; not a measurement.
{"formula": "Mg6ZnVO8", "space_group": "P4/mmm", "property": "magnetic ground state among collinear orders", "method": {"name": "r²SCAN+U (U = 1 eV on V)", "program": "dft", "known_error": "On oxides and halides with a U in our tests, it told rightly whether a magnet has a net moment or is an antiferromagnet in 158 of 184, missed measured ordered moments by 0.3 μB on average, and gave an order to 10 of 11 that really have none. Its competing phases and elements may have used one too. Put on one zero, their energies agreed within 0.13 meV per atom in nine of ten, but about one magnetic run in fifty ended in another state."}, "notes": ["The moments are spins alone, and a site's is that within a sphere whose radius is about 0.4 of its atom's shortest bond.", "In our tests on oxides, the gap in r²SCAN with a U missed measured ones by 0.5 eV on average, and was about as often too wide as too narrow."], "caution": "Some of these results are doubtful; see the notes after them.", "structure": {"cell": {"a": 4.236, "c": 8.457}, "sites": [["Mg", "1a", 0, 0, 0], ["Mg", "1c", 0.5, 0.5, 0], ["Mg", "4i", 0, 0.5, 0.2493], ["Zn", "1b", 0, 0, 0.5], ["V", "1d", 0.5, 0.5, 0.5], ["O", "2e", 0, 0.5, 0.5], ["O", "2f", 0, 0.5, 0], ["O", "2g", 0, 0, 0.2476], ["O", "2h", 0.5, 0.5, 0.2452]], "relaxed_in": "r²SCAN+U (U = 1 eV on V)", "starting_structure": "a calculated one from the Materials Project"}, "values": {"magnetic_order": "antiferromagnetic", "kind_of_order_is_decided_in_this_method": true, "net_moment_μB_per_formula_unit": 0.0, "site_moments_μB": {"V": [2.21, -2.21]}, "list_of_orders": [{"order": "the ground state's order (spins opposed in all of the V–V pairs at 4.24 Å and none at 8.45 Å)", "energy_meV_per_magnetic_atom": -59}, {"order": "spins opposed in all of the V–V pairs at 4.24 Å and all at 8.45 Å", "energy_meV_per_magnetic_atom": -59}, {"order": "spins opposed in half of the V–V pairs at 4.24 Å and none at 8.45 Å", "energy_meV_per_magnetic_atom": -30}, {"order": "spins opposed in half of the V–V pairs at 4.24 Å and all at 8.45 Å", "energy_meV_per_magnetic_atom": -30}, {"order": "parallel spins", "energy_meV_per_magnetic_atom": 0}]}, "ground_state": {"method": "r²SCAN+U", "program": "dft", "energy_above_hull_meV_per_atom": 54}, "notes_on_the_results": {"notes": ["By their coarse meshes of k-points, the list's energies can be several meV off.", "Spins are opposed in all of the V–V pairs at 4.24 Å and in none at 5.99 Å. The spins form alternating (110) layers, 3.0 Å apart. The pairs that O bridges at over 140° are V–O–V at 4.24 Å (180°), all opposed.", "This is the lowest state found from seven collinear starts. The list's distances and energies, per V, are from rougher runs with fewer k-points, on the structure relaxed from parallel spins. With the two compared states relaxed and with the full k-points, this state lies 60 meV per V below parallel spins. The list leaves out further states, from 0.0 up."]}}